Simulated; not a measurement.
{"formula": "Mg6Rh5Pd", "space_group": "Cmmm", "property": "Bader charges", "method": {"name": "r²SCAN, with Bader's analysis of the density", "program": "our DFT code", "known_error": "In our tests on over 100 crystals, our DFT code's and VASP's mean charges of an element differed by 0.01 e in the median, and by about 0.3 e at most, in perchlorates, where our DFT code's match a calculation with all the electrons."}, "notes": ["A Bader charge is not an oxidation state: in a salt it's usually smaller, and in an alloy it also counts how the atoms share the space.", "Our own script averages the atoms' charges, and gives any maximum of the density on a bond between two like atoms of a non-metal or metalloid to those atoms.", "Electrons between the atoms, as in an electride, count as an atom's unless the density has a maximum there."], "structure": {"cell": {"a": 4.378, "b": 13.133, "c": 6.204}, "sites": [["Mg", "4k", 0, 0, 0.2471], ["Mg", "8n", 0, 0.3319, 0.2483], ["Rh", "2b", 0.5, 0, 0], ["Rh", "4i", 0, 0.166, 0], ["Rh", "4j", 0, 0.1663, 0.5], ["Pd", "2c", 0.5, 0, 0.5]], "relaxed_in": "r²SCAN", "starting_structure": "a calculated one from the Alexandria database"}, "values": {"mean_charges_e": {"Mg": 1.58, "Rh": -1.61, "Pd": -1.43}, "mean_basin_volumes_Å3": {"Mg": 5.2, "Rh": 24.7, "Pd": 23.9}}, "ground_state": {"method": "r²SCAN", "program": "our DFT code", "energy_above_hull_meV_per_atom": 2, "magnetic_order": "none"}, "run_times": {"this_property": ["Our DFT code, r²SCAN single point with Bader charges (12 atoms, 480 k-points): 44 s on 4 vCPUs (AMD EPYC)."]}}